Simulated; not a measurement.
{"formula": "V3PtN", "space_group": "C2/m", "property": "orbital make-up of the electronic states", "method": {"name": "r²SCAN, with Löwdin's projections of the states", "program": "our DFT code", "known_error": "In our tests on 61 crystals, our DFT code and VASP agreed within 0.05 eV on a centre and 1 point on a share nine times in ten, but another choice of orbitals often changes a share by 10 to 60% of itself, and typically moves a centre by 0.1 eV, or by 0.3 for an early metal's d and 0.7 for a metal's p."}, "notes": ["Our DFT code projects the states on free atoms' orbitals, made orthogonal by Löwdin's method, and our own script averages over energy, so counts and shares are approximate.", "A shell's centre is the mean energy of the middle 80% of its filled states, over all its element's atoms, and its marks are the means around their 10% and 90% points. Its count includes its share of the bonds, so a formally empty shell has one too.", "What a shell has below the lowest energy that is counted, as in the 2s bands of N, O and F, is left out, so its count can be short.", "Energies are from the Fermi level, and states are counted down to −12 eV. A shell may have gaps between its marks, so its centre is a mean and needn't be a level. Weight in a distant band can pull a mark far out, and the centre too.", "Densities of states are of both spins, and are converged to about 5%, except beside narrow peaks and in dips. Those at the Fermi level are averaged over about 0.1 eV, so beside a steep edge they take in its tail.", "The rest of the states lies in shells that aren't named, such as most elements' outer s, or in no orbital, as between the atoms. Most metals' empty p shells aren't projected on, so their neighbours' counts and shares take in part of that weight.", "These states are calculated without spin–orbit coupling, which would split Pt 5d.", "The remaining notes are on the crystal's structure and ground state.", "r²SCAN can give a metal moments that are too large, or that the real one lacks, and can choose the wrong order."], "values": {"filled_shells": {"V 3d": {"electrons_per_atom": 3.8, "centre_eV": -2.23, "lower_mark_eV": -6.2, "upper_mark_eV": -0.4}, "Pt 5d": {"electrons_per_atom": 8.8, "centre_eV": -4.14, "lower_mark_eV": -5.8, "upper_mark_eV": -2.0}, "N 2p": {"electrons_per_atom": 4.1, "centre_eV": -6.52, "lower_mark_eV": -7.7, "upper_mark_eV": -4.5}}, "states_at_the_fermi_level_per_eV_per_atom": 0.76, "mean_states_per_eV_per_atom_in_ranges_from_the_fermi_level": {"−1.5 to 0 eV": 0.84, "−0.3 to 0 eV": 0.73, "0 to 0.3 eV": 0.73, "0 to 1.5 eV": 0.96}, "shares_at_the_fermi_level_percent": {"V 3d": 83, "Pt 5d": 10, "N 2p": 1, "the rest": 6}, "states_at_the_fermi_level_per_eV_per_atom_of_its_element": {"V 3d": 1.04, "Pt 5d": 0.38, "N 2p": 0.051}}, "structure": {"cell": {"a": 10.142, "b": 2.784, "c": 9.661, "beta": 118.89}, "sites": [["V", "4i", 0.1139, 0, 0.1404], ["V", "4i", 0.1275, 0, 0.6363], ["V", "4i", 0.3724, 0, 0.1072], ["Pt", "4i", 0.3848, 0, 0.6066], ["N", "4i", 0.2554, 0, 0.8706]], "relaxed_in": "r²SCAN", "starting_structure": "a calculated one from the Alexandria database"}, "ground_state": {"method": "r²SCAN", "program": "our DFT code", "energy_above_hull_meV_per_atom": 91, "magnetic_order": "antiferromagnetic"}, "notes_on_the_results": {"notes": ["Within 1.5 eV of the Fermi level the density of states, per eV and atom and averaged over about 0.1 eV, is highest (1.49) at the upper end of that range. Within 1.5 eV of the Fermi level it is lowest (0.65) at +0.30 eV.", "The remaining notes are on the crystal's structure and ground state.", "The crystal lies 91 meV per atom above another structure of this formula, one built by analogy with a form of Mn₃PtN, in space group Pm-3m."]}, "run_times": {"this_property": ["Our DFT code, r²SCAN single point with density of states (20 atoms, 245 k-points, 1,352-point k-mesh for the density of states, spin-polarised): 10 min on 16 vCPUs (Intel Xeon)."]}}